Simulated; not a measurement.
{"step": "CHOH* → HCO* + H*", "face": "Mo(110)", "about": "Part of a network of reactions for the thermal atomic layer deposition of Mo on itself. The slab was cut from the crystal at rev-vdW-DF2's lattice (a = 3.149 Å), and is 6.7 Å thick, with its lowest 50% of atoms held. In rev-vdW-DF2's tests of this slab with Cl, CO and an adatom, a finer k-mesh than the energies' moved an energy of adsorption by up to 0.03 eV (1.5%), a wider cell (where the site was the same) by 0.02 eV (0.8%), and more held layers by 0.02 eV (0.9%), where the percentages are of those energies' mean size. ", "method": "Plane-wave PAW DFT in our DFT code. rev-vdW-DF2 made the structures and vibrations, from starts that learned potentials proposed, and r²SCAN+rVV10, optB88-vdW and RPBE are single points on those structures. optB88-vdW is close kin to rev-vdW-DF2, so their agreement shows little, and RPBE has no dispersion, so it binds large fragments too weakly. A star marks what is adsorbed. Each fragment is alone in its cell on a clean face, where a film that grows is crowded and rough. Energies are electronic, with no zero-point energy unless they say so. The slab is Mo64, with its lowest 32 atoms held, in a cell of 1.12 nm² by 22.5 Å, with a dipole correction. Its k-mesh is 2×2 shifted for structures and 3×3 for energies, which are extrapolated from a Gaussian smearing of 0.2 eV. Each energy had a search for lower electronic states. rev-vdW-DF2's also tested for a magnet, and the other methods have spin only where it found one. Wavenumbers are with the slab held still, so by the reduced mass the stretch of a bond to one of its atoms is too low, by up to about half where that atom is much the lighter. Reactants and products are each at their lowest found, and apart, from runs that aren't among those timed here. Atoms count as bonded within 1.22 times the sum of their covalent radii plus 0.1 Å, and hollows of different stacking aren't told apart.", "search": "The learned potential PET-MAD began 18 scans and 40 guesses with the bonds half made, and refined the lowest, which it also tried at 24 other places. DFT tried 3 of the lowest paths, and a lower one may exist. Moves between sites and conformers are taken to be faster than the step. One calculator jumped between all these structures, which is the likely cause of any warning on its trajectory's energy.", "known_errors": ["Against 15 barriers of small molecules on Ru, Rh, Ir and NiAl, derived from measurements (three are those of functionals that match molecular beams, one of them RPBE), the mean absolute error was 0.41 eV (46% of the mean size) in rev-vdW-DF2, 0.50 (55%) in r²SCAN+rVV10, 0.35 (39%) in optB88-vdW and 0.16 (18%) in RPBE. On average rev-vdW-DF2 put the 7 from the gas 0.56 eV (77%) too low, the 5 splittings on the surface 0.29 eV (31%) too low and the 3 recombinations 0.28 eV (22%) too high. In rev-vdW-DF2, 29 differences between them of over 0.2 eV (0.87 on average) were 58% off, and 86% had the right sign. So rev-vdW-DF2 missed our pass mark (0.2 eV and 25%, with differences under 50% off and 85% right in sign). RPBE met it. Trends between faces are barely tested. No measured case had a halogen, a precursor or a large ligand, or was on Mo or a silicide.", "A random 162 steps were searched again on PET-MAD alone, about three times as hard and from another seed. In rev-vdW-DF2 its top was over 0.1 eV lower (about 14% of a typical barrier) in 24, and that much higher in 11. Only 10 of the lower ones were converged saddles that lead to the products, and those were at most 0.5 eV lower.", "As a test of the program alone, VASP made r²SCAN+rVV10 single points on the same structures for 1099 steps of smaller fragments without spin. Its barriers differed from our DFT code's by a mean 0.004 eV (0.6% of their mean size), and by at most 0.03."], "outcome": "The top is a saddle that was converged on DFT's forces, with a negative curvature along its mode. DFT relaxations from its two sides gave the structures before and after it. Those could stop at 0.05 eV/Å, so either may be a shelf and no true minimum.", "top_above_the_reactants_eV": {"r²SCAN+rVV10": 0.69, "optB88-vdW": 0.67, "RPBE": 0.7}, "reaction_energy_eV": {"rev-vdW-DF2": -1.48, "r²SCAN+rVV10": -1.59, "optB88-vdW": -1.51, "RPBE": -1.37, "range": "0.22 eV, 15% of their mean size (0.11 eV without RPBE)", "signs": "agree"}, "rates": {"about": "By transition-state theory, at kT/h over the highest in free energy of the top and the two sides, with no tunnelling, diffusion or count of equivalent paths. Where two fragments meet, a constant is per site, and is to be multiplied by both coverages. The adsorbate's atoms vibrate harmonically on a rigid slab, with imaginary modes and those under 50 cm⁻¹ raised to that, which understates the entropy of what is loosely bound.", "°C": [200, 300, 400], "forward": {"rev-vdW-DF2_zero_point_change_to_the_top_eV": -0.2, "rev-vdW-DF2_prefactor_over_the_top_at_300_°C_per_s": "1.9e+13", "log10_rate_constant_per_s": {"rev-vdW-DF2": [8.4, 9.3, 10.0], "r²SCAN+rVV10": [8.0, 9.0, 9.7], "optB88-vdW": [8.2, 9.1, 9.8], "RPBE": [7.8, 8.9, 9.6], "range": [0.6, 0.4, 0.4], "range_without_RPBE": [0.4, 0.3, 0.3]}}, "backward": {"rev-vdW-DF2_zero_point_change_to_the_top_eV": -0.09, "rev-vdW-DF2_prefactor_over_the_top_at_300_°C_per_s": "3.8e+13", "log10_rate_constant_per_s": {"rev-vdW-DF2": [-8.2, -4.4, -1.6], "r²SCAN+rVV10": [-9.8, -5.7, -2.7], "optB88-vdW": [-8.8, -4.8, -2.0], "RPBE": [-7.7, -3.9, -1.2], "range": [2.1, 1.8, 1.5], "range_without_RPBE": [1.6, 1.3, 1.1]}}}, "in_rev-vdW-DF2": {"apart": {"CHOH*": "C to 3 Mo; H to 1 Mo; O to 1 Mo", "HCO*": "C to 3 Mo; O to 2 Mo", "H*": "H to 3 Mo"}, "along_the_path": {"before": {"eV_against_the_top_on_the_structures_mesh": -0.62, "parting_O3–H4_Å": 0.98, "bonded": "C to 3 Mo; H to 1 Mo; O to 1 Mo"}, "top": {"eV_against_the_top_on_the_structures_mesh": 0.0, "parting_O3–H4_Å": 1.26, "bonded": "C to 3 Mo; O to 1 Mo"}, "after": {"eV_against_the_top_on_the_structures_mesh": -2.11, "parting_O3–H4_Å": 2.51, "bonded": "C to 3 Mo; O to 2 Mo; H to 3 Mo"}}, "at_the_top": {"bonds_to_the_slab_Å": {"C1–Mo(s)": [2.17, 2.25, 2.29], "O3–Mo(s)": [2.22]}, "own_bonds_Å": {"C1–H2": 1.12, "C1–O3": 1.4}, "bader_charge_e": -0.99, "bader_charges_e": {"C1": -0.21, "H2": 0.05, "O3": -0.97, "H4": 0.13}, "work_function_eV": {"clean": 4.84, "with_it": 4.77}, "d_band_centre_of_the_bonded_atoms_when_clean_eV": -0.21, "largest_move_of_a_slab_atom_Å": 0.15, "wavenumbers_cm-1": "1440i 127 156 224 308 386 618 762 995 1098 1133 2766", "structure_Å": "C1 0.00 0.00 1.50; H2 0.05 -0.79 2.30; O3 0.38 1.25 2.00; H4 -0.40 2.11 1.51; Mo(s) -0.41 -1.57 0.07; Mo(s) -1.46 0.94 0.00; Mo(s) 1.50 0.94 0.11"}}, "run_times": ["a search for a fragment's poses with the learned potential PET-MAD (68 atoms): 107 s on 16 vCPUs (AMD EPYC).", "a search for a step's saddles with the learned potential PET-MAD (68 atoms): 719 s on 16 vCPUs (AMD EPYC).", "rev-vdW-DF2 search for a saddle and its ends in our DFT code, with the learned potential PET-MAD choosing the steps (68 atoms): 985 s on 16 vCPUs (AMD EPYC).", "rev-vdW-DF2 relaxation of a slab in our DFT code (64 atoms): 29 s on 16 vCPUs (AMD EPYC).", "rev-vdW-DF2 single point on a slab in our DFT code, with a search for lower electronic states, 3 runs (64 to 68 atoms): 19 to 242 s each on 16 vCPUs (AMD EPYC).", "r²SCAN+rVV10 single point on a slab in our DFT code, with a search for lower electronic states, 2 runs (64 to 68 atoms): 115 to 123 s each on 16 vCPUs (AMD EPYC).", "optB88-vdW single point on a slab in our DFT code, with a search for lower electronic states, 2 runs (64 to 68 atoms): 37 to 39 s each on 16 vCPUs (AMD EPYC).", "RPBE single point on a slab in our DFT code, with a search for lower electronic states, 2 runs (64 to 68 atoms): 32 to 36 s each on 16 vCPUs (AMD EPYC).", "rev-vdW-DF2 force constants of an adsorbate by finite differences in our DFT code (68 atoms): 322 s on 16 vCPUs (AMD EPYC)."]}